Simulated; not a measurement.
{"formula": "BaLaCuTeSe2", "space_group": "Cmcm", "property": "refractive index and optical absorption", "method": {"name": "r²SCAN+rVV10 by independent particles, moved to HSE06's gap, without excitons, local fields, phonons or spin–orbit coupling", "program": "dft", "known_error": "In our tests on 54 crystals with direct gaps over 1.2 eV, it missed the refractive index measured below the gap by 3% on average, while Abbe numbers were about a quarter too high, and absorption near the edge was often only half the measured."}, "notes": ["If p, d or f levels of Te form a band edge, spin–orbit coupling mixes them, which can brighten a weak or forbidden transition, though not one that parity forbids, and can shrink the spread between polarisations. r²SCAN+rVV10 misplaces the f levels of La, so the transitions from or to them are unreliable.", "The onsets share the error of HSE06's gap. In our tests on 80 compounds of Cu or Ag, HSE06 missed the measured gap by 0.35 eV on average, and was usually too narrow.", "Coordinates of k are in the reciprocal axes of the conventional cell.", "The remaining notes are on the crystal's structure and ground state.", "r²SCAN+rVV10 puts Cu's and Ag's filled d levels too high, so such a compound's gap is typically 0.6 to 1.1 eV too narrow, and can close."], "caution": "Some of these results are doubtful; see the notes after them.", "values": {"refractive_index_at_long_wavelengths": 2.57, "electronic_permittivity": 6.61, "refractive_index_at_589_nm": 2.84, "refractive_index_at_589_nm_by_polarisation": {"along a": 2.88, "along b": 2.76, "along c": 2.87}, "birefringence_at_long_wavelengths": 0.115, "birefringence_at_589_nm": 0.118, "abbe_number": null, "onset_of_direct_absorption_at_1_per_μm_eV": 2.26, "onset_above_band_gap_eV": 0.58, "onset_of_direct_absorption_at_10_per_μm_eV": 3.33, "direct_absorption_at_589_nm_per_μm": 0.14, "efficiency_of_an_ideal_solar_cell_0.5_μm_thick_by_direct_absorption_percent": 12.5}, "structure": {"cell": {"a": 4.337, "b": 14.332, "c": 11.715}, "sites": [["Ba", "4c", 0, 0.2323, 0.25], ["La", "4a", 0, 0, 0], ["Cu", "4c", 0, 0.5278, 0.25], ["Te", "4c", 0, 0.9188, 0.25], ["Se", "8f", 0, 0.3701, 0.5797]], "relaxed_in": "r²SCAN+rVV10", "starting_structure": "a calculated one from the Open Quantum Materials Database"}, "ground_state": {"method": "r²SCAN+rVV10", "program": "dft", "energy_above_hull_meV_per_atom": 27, "magnetic_order": "none"}, "notes_on_the_results": {"notes": ["Every transition is moved up by 0.51 eV, which makes the least direct gap 1.86 eV, as in HSE06. The band gap in HSE06 is 1.68 eV, and without phonons nothing is absorbed between the two.", "The transition across r²SCAN+rVV10's least direct gap, at the zone-boundary point k = (0, 1, 0), is weak: its Kane energy 2|p|²/m is 0.08 eV, as a mean over polarisations (0.25 along a, 0.00 along b and 0.00 along c). The first transition at that point whose mean Kane energy is 1 eV or more lies 1.46 eV higher.", "Direct absorption that is under 1 per μm, but can still matter in a thick piece, begins at the least direct gap of 1.86 eV.", "Some polarisation reaches 1 per μm at 2.23 eV, and at 2.61 eV all of them do, a spread of 0.38 eV. By axis, it is first reached at 2.25 eV along a, 2.23 eV along b and 2.61 eV along c.", "Up to 9 eV, the mean ε₂, smoothed by 0.1 eV, has peaks of 12 at 3.7 eV, 8.9 at 5.8 eV and 8.2 at 6.9 eV.", "Light of 589 nm lies above the direct gap, so the index there is the real part of a complex one, which we haven't tested and which can change fast with the wavelength. The mean index rises by 0.2016 from 656 to 486 nm, for an Abbe number of 9.1, which doesn't count, since the crystal absorbs at or near those wavelengths.", "Sunlight (AM1.5G) offers 23.0 mA/cm² above the band gap of 1.68 eV, of which a film 500 nm thick on a mirror, with no reflection at its front, absorbs 10.0 by direct transitions. With only the radiative loss of a perfect absorber with that gap, a film's efficiency would be 12.5%.", "Spin–orbit coupling, which is left out, narrows the least direct gap by 0.15 eV, and may move the onsets by as much. The absorption at 589 nm could then be much stronger."]}, "run_times": {"this_property": ["HSE06 single point (12 atoms, 48 k-points): 28 s on 16 vCPUs (AMD EPYC).", "r²SCAN+rVV10 single point with independent-particle optics, 2 runs (12 atoms, 81 k-points): 47 s (1 k-point for the optics, 54 empty bands) and 16 min (98 empty bands, k·p interpolation between the k-points) on 4 vCPUs (AMD EPYC).", "Together these used 73 vCPU-minutes."]}}